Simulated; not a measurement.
{"formula": "Yb2Se3", "space_group": "Fddd", "property": "band gap", "method": {"name": "HSE06, without phonons or spin–orbit coupling", "program": "dft", "known_error": "In our tests HSE06 gave no result for about one crystal in 500."}, "notes": ["The remaining notes are on the crystal's structure and ground state.", "A real form can lie above another if it is made at high pressure or temperature. DFT can also misrank two forms, as r²SCAN puts rutile above anatase, and hcp Co above bcc.", "r²SCAN binds trivalent Yb too weakly, by about 0.6 eV for each Yb atom beyond its usual error, and divalent YbCl₂ by 0.4, in our tests against measurement. It also puts Yb's filled 4f levels too high, which narrows the gap of a compound of divalent Yb or closes it.", "r²SCAN+rVV10 can give a metal moments that are too large, or that the real one lacks, and can choose the wrong order."], "caution": "The crystal's structure or ground state is in some doubt; see the notes after the results.", "values": {"band_gap_eV": null}, "structure": {"origin_choice": 2, "cell": {"a": 8.013, "b": 11.293, "c": 24.292}, "sites": [["Yb", "16g", 0.125, 0.125, 0.0407], ["Yb", "16g", 0.125, 0.125, 0.3779], ["Se", "16e", 0.3679, 0.125, 0.125], ["Se", "32h", 0.1167, 0.3731, 0.2066]], "relaxed_in": "r²SCAN+rVV10", "starting_structure": "a measured one from the Crystallography Open Database"}, "ground_state": {"method": "r²SCAN+rVV10", "program": "dft", "energy_above_hull_meV_per_atom": 93, "band_gap_eV": 0.0, "band_gap_with_spin_orbit_eV": 0.0, "magnetic_order": "antiferromagnetic", "kind_of_order_is_decided_in_this_method": false}, "notes_on_the_results": {"notes": ["HSE06 gave no result. The run of HSE06 didn't finish.", "The remaining notes are on the crystal's structure and ground state.", "Another structure of this formula, one built by analogy with a form of Dy₂Se₃, in space group Pnma, lies 18 meV per atom below the crystal.", "The magnetic order is undecided, since the lowest states are too close to rank with confidence.", "With an open 4f shell on Yb, the crystal may really have a gap: in our tests r²SCAN left none in NaYbS₂, to which HSE06 gave 2.2 eV.", "Spin–orbit coupling takes the ground state's density of states at the Fermi level from 0.72 to 0.96 per eV per atom. So large a change may come from a sharp peak, and is then unreliable."]}, "run_times": {"this_property": ["HSE06 single point with band energies, unfinished (20 atoms, 32 k-points, bands at 7 k-points, spin-polarised): 10 h on 32 vCPUs (AMD EPYC)."]}}